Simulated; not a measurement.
{"formula": "Mn2TaSe6", "space_group": "C2/m", "property": "orbital make-up of the electronic states", "method": {"name": "r²SCAN+rVV10, with Löwdin's projections of the states", "program": "our DFT code", "known_error": "In our tests on 61 crystals, our DFT code and VASP agreed within 0.05 eV on a centre and 1 point on a share nine times in ten, but another choice of orbitals often changes a share by 10 to 60% of itself, and typically moves a centre by 0.1 eV, or by 0.3 for an early metal's d and 0.7 for a metal's p."}, "notes": ["Our DFT code projects the states on free atoms' orbitals, made orthogonal by Löwdin's method, and our own script averages over energy, so counts and shares are approximate.", "A shell's centre is the mean energy of the middle 80% of its filled states, over all its element's atoms, and its marks are the means around their 10% and 90% points. Its count includes its share of the bonds, so a formally empty shell has one too.", "Energies are from the Fermi level, and states are counted down to −12 eV, or −17 for Ta 5d and Se 4p. A shell may have gaps between its marks, so its centre is a mean and needn't be a level. Weight in a distant band can pull a mark far out, and the centre too.", "Densities of states are of both spins, and are converged to about 5%, except beside narrow peaks and in dips. Those at the Fermi level are averaged over about 0.1 eV, so beside a steep edge they take in its tail.", "The rest of the states lies in shells that aren't named, such as most elements' outer s, or in no orbital, as between the atoms. Most metals' empty p shells aren't projected on, so their neighbours' counts and shares take in part of that weight.", "These states are calculated without spin–orbit coupling, which would split Se 4p and Ta 5d.", "The remaining notes are on the crystal's structure and ground state.", "Without a U, r²SCAN+rVV10 can turn an insulating sulfide or selenide with moments into a metal, as r²SCAN did GaV₄S₈ in our tests, though most such metals had no gap in HSE06 either.", "r²SCAN+rVV10 can give a metal moments that are too large, or that the real one lacks, and can choose the wrong order."], "structure": {"cell": {"a": 13.442, "b": 3.565, "c": 8.612, "beta": 106.74}, "sites": [["Mn", "4i", 0.3325, 0, 0.6665], ["Ta", "2a", 0, 0, 0], ["Se", "4i", 0.1444, 0, 0.5233], ["Se", "4i", 0.1955, 0, 0.1408], ["Se", "4i", 0.4726, 0, 0.2018]], "relaxed_in": "r²SCAN+rVV10", "starting_structure": "a calculated one from the Alexandria database"}, "values": {"filled_shells": {"Mn 3d": {"electrons_per_atom": 5.3, "centre_eV": -3.76, "lower_mark_eV": -5.1, "upper_mark_eV": -2.2}, "Ta 5d": {"electrons_per_atom": 3.7, "centre_eV": null, "lower_mark_eV": null, "upper_mark_eV": -1.0}, "Se 4p": {"electrons_per_atom": 4.5, "centre_eV": -3.4, "lower_mark_eV": -5.5, "upper_mark_eV": -1.3}}, "states_at_the_fermi_level_per_eV_per_atom": 0.32, "mean_states_per_eV_per_atom_in_ranges_from_the_fermi_level": {"−1.5 to 0 eV": 0.3, "−0.3 to 0 eV": 0.37, "0 to 0.3 eV": 0.48, "0 to 1.5 eV": 0.63}, "shares_at_the_fermi_level_percent": {"Se 4p": 53, "Mn 3d": 22, "Ta 5d": 20, "the rest": 5}, "states_at_the_fermi_level_per_eV_per_atom_of_its_element": {"Mn 3d": 0.32, "Ta 5d": 0.57, "Se 4p": 0.26}}, "ground_state": {"method": "r²SCAN+rVV10", "program": "our DFT code", "energy_above_hull_meV_per_atom": 26, "magnetic_order": "ferromagnetic"}, "notes_on_the_results": {"notes": ["Part of Ta 5d lies far down, among the s bands, which pull its lower mark down to −9.7 eV, and can pull its centre too, which comes out at −3.81 eV, so neither is given as a value.", "Within 1.5 eV of the Fermi level the density of states, per eV and atom and averaged over about 0.1 eV, is highest (1.02) at the upper end of that range. Within 1.5 eV of the Fermi level it is lowest (0.16) at −0.40 eV."]}, "run_times": {"this_property": ["Our DFT code, r²SCAN+rVV10 single point with density of states (9 atoms, 500 k-points, 2,888-point k-mesh for the density of states, spin-polarised): 2.1 min on 16 vCPUs (AMD EPYC)."]}}